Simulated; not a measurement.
{"formula": "Sr2Pt4Bi3Sb", "space_group": "P-4m2", "property": "relaxed structure and formation energy", "method": {"name": "r²SCAN+rVV10", "program": "dft"}, "notes": ["A learned potential took the relaxation's first steps, and DFT finished it. No distortion of lower symmetry was looked for, except any that an order of spins or orbitals brings, so the crystal may be unstable against one.", "The values with spin–orbit coupling rest on a further run, with no atom moved. All the others leave it out. In our tests on four compounds of Pb, formation energies lay 0.12 eV per atom below measured enthalpies on average without the coupling, and 0.03 below with it.", "The hull is built from a list of measured and predicted phases of these elements, in the same method. Most of those were relaxed by a learned potential and then loosely by DFT, which in a few left the potential's cell as it was.", "In our tests the cohesive energies of 22 transition metals missed by 0.4 eV per atom on average, and a compound carries its elements' errors in proportion.", "Without spin–orbit coupling, which lowers free atoms of Tl, Pb, Bi and Po, the cohesive energy is too high.", "The states at the Fermi level are averaged over about 0.1 eV.", "A label such as Pt1 counts that element's sites, in the structure's order.", "Our list of phases has no other structure of this formula, so none was compared."], "values": {"formation_energy_eV_per_atom": -0.636, "energy_above_hull_meV_per_atom": 65, "cohesive_energy_eV_per_atom": 4.52, "band_gap_eV": 0.0, "states_at_fermi_level_per_eV_per_atom": 0.47, "unenhanced_sommerfeld_coefficient_mJ_per_K2_per_mol_of_atoms": 1.11, "density_g_per_cm3": 11.41, "volume_Å3_per_atom": 24.8, "magnetic_order": "none", "formation_energy_with_spin_orbit_eV_per_atom": -0.557, "band_gap_with_spin_orbit_eV": 0.0, "states_at_fermi_level_with_spin_orbit_per_eV_per_atom": 0.51, "dimensions_of_bonding": 3, "is_polar": false, "nearest_neighbours_Å": {"Pt–Bi": 2.7, "Pt–Sb": 2.73, "Sr–Pt": 3.5}, "neighbours": {"Sr": "8 Pt (4 at 3.50 and 4 at 3.74 Å), 7 Bi (4 at 3.63, 2 at 3.67 and 1 at 3.84 Å) and 2 Sb at 3.67 Å", "Pt1 and Pt2": "4 Bi at 2.76 Å, 4 Pt at 3.43 Å and 4 Sr at 3.50 Å", "Pt3": "3 Bi (1 at 2.70 and 2 at 2.73 Å), 2 Sb at 2.73 Å and 4 Sr at 3.74 Å", "Bi1": "4 Pt at 2.73 Å, 4 Sb at 3.43 Å and 4 Sr at 3.67 Å", "Bi2": "5 Pt (1 at 2.70 and 4 at 2.76 Å) and 5 Sr (4 at 3.63 and 1 at 3.84 Å)", "Sb": "4 Pt at 2.73 Å, 4 Bi at 3.43 Å and 4 Sr at 3.67 Å"}, "lowest_mixture_of_other_formulas": [{"formula": "PtBi2", "space_group": "Pbca", "share_of_atoms": 0.4, "formation_energy_eV_per_atom": -0.274, "structure_is_from": "the Materials Project"}, {"formula": "SrPtSb", "space_group": "I4_1md", "share_of_atoms": 0.3, "formation_energy_eV_per_atom": -1.065, "structure_is_from": "Alexandria"}, {"formula": "SrPt2", "space_group": "Fd-3m", "share_of_atoms": 0.2, "formation_energy_eV_per_atom": -0.928, "structure_is_from": "the Materials Project"}, {"formula": "SrPtBi", "space_group": "Pnma", "share_of_atoms": 0.1, "formation_energy_eV_per_atom": -0.868, "structure_is_from": "Alexandria"}], "energy_above_that_mixture_meV_per_atom": 65}, "structure": {"cell": {"a": 4.847, "c": 10.555}, "sites": [["Sr", "2g", 0, 0.5, 0.2388], ["Pt", "1a", 0, 0, 0], ["Pt", "1b", 0.5, 0.5, 0], ["Pt", "2g", 0, 0.5, 0.6184], ["Bi", "1c", 0.5, 0.5, 0.5], ["Bi", "2g", 0, 0.5, 0.8746], ["Sb", "1d", 0, 0, 0.5]], "relaxed_in": "r²SCAN+rVV10", "before_relaxation": {"source": "a calculated one from the Alexandria database", "space_group": "P-4m2", "cell": {"a": 4.924, "c": 10.671}, "sites": [["Sr", "2g", 0, 0.5, 0.2358], ["Pt", "1a", 0, 0, 0], ["Pt", "1b", 0.5, 0.5, 0], ["Pt", "2g", 0, 0.5, 0.6168], ["Bi", "1c", 0.5, 0.5, 0.5], ["Bi", "2g", 0, 0.5, 0.8737], ["Sb", "1d", 0, 0, 0.5]]}}, "notes_on_the_results": {"notes": ["The formation energy is relative to fcc Sr (ferromagnetic in r²SCAN+rVV10, unlike the real metal; the moments lower that metal by about 8 meV per Sr atom), fcc Pt, rhombohedral Bi and rhombohedral Sb.", "No lower state came from starting with parallel or opposed spins."], "on_the_method": {"known_error": "On compounds with a large volume per atom in our tests, it missed measured formation enthalpies by 0.06 eV per atom and volumes by 1.7% on average. Its competing phases and elements may have used any of our builds. Put on one zero, their energies agreed within 0.13 meV per atom in nine of ten, but about one magnetic run in fifty ended in another state."}}, "run_times": {"relaxation_and_ground_state": ["The learned potential PET-MAD, first guess at the structure, which DFT may not use (10 atoms): 11 s on 4 vCPUs (AMD EPYC).", "r²SCAN+rVV10 single point, 9 runs (10 atoms): from 11 s (128 k-points, light settings) to 25 s (384 k-points) on 4 vCPUs (AMD EPYC), summing to 3.1 min.", "r²SCAN+rVV10 single point, 2 runs (20 atoms, 64 k-points, spin-polarised, light settings): 12 to 19 s each on 16 vCPUs (AMD EPYC).", "r²SCAN+rVV10 relaxation (10 atoms, 144 k-points, 5 steps): 11 s on 16 vCPUs (AMD EPYC).", "r²SCAN+rVV10 single point with band energies (10 atoms, 192 k-points, bands at 93 k-points): 14 s on 16 vCPUs (AMD EPYC).", "r²SCAN+rVV10 single point with density of states (10 atoms, 72 k-points, 576-point k-mesh for the density of states): 12 s on 16 vCPUs (AMD EPYC).", "r²SCAN+rVV10+SOC single point with density of states (10 atoms, 72 k-points, 576-point k-mesh for the density of states): 27 s on 16 vCPUs (AMD EPYC).", "Together these used 38 vCPU-minutes."]}}